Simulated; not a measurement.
{"material": "amorphous La₀.₈Hf₀.₂O₁.₆ on GaN", "family": "amorphous insulators on GaN and silicon carbide", "design": {"channel": "GaN", "host": "La", "guest": "Hf", "share": 0.2, "nitrogen": 0}, "what": "one periodic stack of partly crystallised La₀.₈Hf₀.₂O₁.₆ and GaN(0001), with two interfaces", "formula": "Ga120Hf7La28H18N120O65", "method": "Quenched from the melt with the learned potential PET-MAD, and partly relaxed in r²SCAN with the channel's inner planes held. The barriers use this stack's line-up, HSE06 edges for the channel, and dielectric-dependent PBE0 edges for the vibrating glass. The channel is two mirrored halves, whose backs are capped with hydrogen and face each other across a gap.", "check_against_measurements": {"summary": "Barriers for holes were compared with 18 photoemission values from three groups, mostly of simple oxides on GaN. A change of insulator within one group's values was 0.63 eV off, against 1.03 eV for predicting no change, but among the metal oxides alone it was hardly better than predicting no change. Barriers for electrons failed the same check (1.6 eV off, no better than no change), and oxynitrides, the interface's own dipole and the other properties are unchecked.", "properties": {"barrier for holes": {"bar": "missed, with an error in a change of 0.63 eV, where 0.5 was allowed and predicting no change gives 1.03", "least_change_taken_as_resolved": "0.65 eV"}}, "failed": {"barrier for electrons": "an error in a change of 1.63 eV, against a bar of 0.50 and 1.60 for predicting no change"}}, "known_limit": "Against 12 measured cases on GaN and SiC, ten of this method's conduction edges were within about 0.8 eV, as often high as low. MgO's was about 3 eV too low, and that of an oxide of Al and Ti 1.5 eV too high. So a change in the barrier for electrons between insulators was no better than predicting none.", "caveats": ["By our own rule, a cell is partly crystallised if its cations' strongest Bragg peak is over half a perfect crystal's. Glassy ones have 0.15 to 0.4 of it, and some lie between.", "The hybrid's gaps of these glasses can miss those of real films by about 2 eV either way. Silica's is 9.9 eV against a measured 8.9 (Afanas'ev and Stesmans, 2000), and MgO's barriers on GaN are 2.3 eV for holes and 0.1 for electrons, against a measured 1.2 and 2.8 (Supardan and colleagues, 2019)."], "against_photoemission": "This very pair wasn't compared. In the check's La₂O₃ on GaN, the barrier for holes is 0.97 eV below one group's measured value. This design may miss by another amount.", "quench_ps": 13.8, "partly_crystallised": true, "strongest_bragg_peak_of_the_cations": 0.639, "barriers_ev": {"electrons": 2.444, "holes": -0.232}, "r2scan_gap_at_one_k_point_ev": 1.713, "largest_force_left_ev_angstrom": 0.072, "structure_from_learned_potential": {"lattice_angstrom": [[9.567, 5.524, 0.0], [-9.567, 5.524, 0.0], [0.0, 0.0, 46.546]], "sites_fractional": [["Ga", 0.9975, 0.4999, 0.6011], ["Ga", 0.1711, 0.8355, 0.5932], ["Ga", 0.9993, 0.9996, 0.5926], ["Ga", 0.1647, 0.3393, 0.6018], ["Ga", 0.3361, 0.6667, 0.6045], ["Ga", 0.319, 0.1571, 0.6033], ["Ga", 0.4917, 0.4927, 0.6042], ["Ga", 0.6679, 0.8248, 0.6042], ["Ga", 0.5079, 0.0062, 0.6027], ["Ga", 0.6647, 0.3349, 0.6054], ["Ga", 0.8433, 0.6697, 0.6046], ["Ga", 0.8364, 0.1617, 0.604], ["N", 0.1696, 0.6672, 0.5886], ["N", 0.3379, 0.0023, 0.588], ["N", 0.1634, 0.1703, 0.5876], ["N", 0.3328, 0.5022, 0.5885], ["N", 0.5033, 0.834, 0.5904], ["N", 0.4916, 0.3241, 0.5908], ["N", 0.6676, 0.6584, 0.5903], ["N", 0.8291, 0.9936, 0.5883], ["N", 0.6744, 0.1725, 0.5897], ["N", 0.8301, 0.5001, 0.589], ["N", 0.0034, 0.8346, 0.5868], ["N", 0.9964, 0.332, 0.5884], ["Ga", 0.1675, 0.664, 0.5458], ["Ga", 0.3369, 0.0031, 0.5456], ["Ga", 0.1692, 0.17, 0.5454], ["Ga", 0.3342, 0.5008, 0.5469], ["Ga", 0.5003, 0.8331, 0.5478], ["Ga", 0.5002, 0.3331, 0.548], ["Ga", 0.6664, 0.665, 0.548], ["Ga", 0.8294, 0.9994, 0.5458], ["Ga", 0.6685, 0.1689, 0.5476], ["Ga", 0.8317, 0.4993, 0.5473], ["Ga", 0.998, 0.8308, 0.5443], ["Ga", 0.9991, 0.3325, 0.5468], ["N", 0.0, 0.5, 0.5332], ["N", 0.1667, 0.8333, 0.5332], ["N", 0.0, 0.0, 0.5332], ["N", 0.1667, 0.3333, 0.5332], ["N", 0.3333, 0.6667, 0.5332], ["N", 0.3333, 0.1667, 0.5332], ["N", 0.5, 0.5, 0.5332], ["N", 0.6667, 0.8333, 0.5332], ["N", 0.5, 0.0, 0.5332], ["N", 0.6667, 0.3333, 0.5332], ["N", 0.8333, 0.6667, 0.5332], ["N", 0.8333, 0.1667, 0.5332], ["Ga", 0.0, 0.5, 0.4912], ["Ga", 0.1667, 0.8333, 0.4912], ["Ga", 0.0, 0.0, 0.4912], ["Ga", 0.1667, 0.3333, 0.4912], ["Ga", 0.3333, 0.6667, 0.4912], ["Ga", 0.3333, 0.1667, 0.4912], ["Ga", 0.5, 0.5, 0.4912], ["Ga", 0.6667, 0.8333, 0.4912], ["Ga", 0.5, 0.0, 0.4912], ["Ga", 0.6667, 0.3333, 0.4912], ["Ga", 0.8333, 0.6667, 0.4912], ["Ga", 0.8333, 0.1667, 0.4912], ["N", 0.1667, 0.6667, 0.4774], ["N", 0.3333, 1.0, 0.4774], ["N", 0.1667, 0.1667, 0.4774], ["N", 0.3333, 0.5, 0.4774], ["N", 0.5, 0.8333, 0.4774], ["N", 0.5, 0.3333, 0.4774], ["N", 0.6667, 0.6667, 0.4774], ["N", 0.8333, 1.0, 0.4774], ["N", 0.6667, 0.1667, 0.4774], ["N", 0.8333, 0.5, 0.4774], ["N", 0.0, 0.8333, 0.4774], ["N", 1.0, 0.3333, 0.4774], ["Ga", 0.1667, 0.6667, 0.4354], ["Ga", 0.3333, 1.0, 0.4354], ["Ga", 0.1667, 0.1667, 0.4354], ["Ga", 0.3333, 0.5, 0.4354], ["Ga", 0.5, 0.8333, 0.4354], ["Ga", 0.5, 0.3333, 0.4354], ["Ga", 0.6667, 0.6667, 0.4354], ["Ga", 0.8333, 1.0, 0.4354], ["Ga", 0.6667, 0.1667, 0.4354], ["Ga", 0.8333, 0.5, 0.4354], ["Ga", 0.0, 0.8333, 0.4354], ["Ga", 1.0, 0.3333, 0.4354], ["N", 0.0, 0.5, 0.4216], ["N", 0.1667, 0.8333, 0.4216], ["N", 0.0, 0.0, 0.4216], ["N", 0.1667, 0.3333, 0.4216], ["N", 0.3333, 0.6667, 0.4216], ["N", 0.3333, 0.1667, 0.4216], ["N", 0.5, 0.5, 0.4216], ["N", 0.6667, 0.8333, 0.4216], ["N", 0.5, 0.0, 0.4216], ["N", 0.6667, 0.3333, 0.4216], ["N", 0.8333, 0.6667, 0.4216], ["N", 0.8333, 0.1667, 0.4216], ["Ga", 0.0, 0.5, 0.3796], ["Ga", 0.1667, 0.8333, 0.3796], ["Ga", 0.0, 0.0, 0.3796], ["Ga", 0.1667, 0.3333, 0.3796], ["Ga", 0.3333, 0.6667, 0.3796], ["Ga", 0.3333, 0.1667, 0.3796], ["Ga", 0.5, 0.5, 0.3796], ["Ga", 0.6667, 0.8333, 0.3796], ["Ga", 0.5, 0.0, 0.3796], ["Ga", 0.6667, 0.3333, 0.3796], ["Ga", 0.8333, 0.6667, 0.3796], ["Ga", 0.8333, 0.1667, 0.3796], ["N", 0.1667, 0.6667, 0.3658], ["N", 0.3333, 1.0, 0.3658], ["N", 0.1667, 0.1667, 0.3658], ["N", 0.3333, 0.5, 0.3658], ["N", 0.5, 0.8333, 0.3658], ["N", 0.5, 0.3333, 0.3658], ["N", 0.6667, 0.6667, 0.3658], ["N", 0.8333, 1.0, 0.3658], ["N", 0.6667, 0.1667, 0.3658], ["N", 0.8333, 0.5, 0.3658], ["N", 0.0, 0.8333, 0.3658], ["N", 1.0, 0.3333, 0.3658], ["H", 0.3333, 1.0, 0.3439], ["H", 0.1667, 0.1667, 0.3439], ["H", 0.3333, 0.5, 0.3439], ["H", 0.5, 0.8333, 0.3439], ["H", 0.6667, 0.6667, 0.3439], ["H", 0.6667, 0.1667, 0.3439], ["H", 0.8333, 0.5, 0.3439], ["H", 0.0, 0.8333, 0.3439], ["H", 1.0, 0.3333, 0.3439], ["Ga", 0.9981, 0.496, 0.0077], ["Ga", 0.1667, 0.8295, 0.9996], ["Ga", 0.0098, 0.0028, 0.9985], ["Ga", 0.1673, 0.3337, 0.9992], ["Ga", 0.3371, 0.6659, 0.0089], ["Ga", 0.3367, 0.1639, 0.0003], ["Ga", 0.5051, 0.5019, 0.0001], ["Ga", 0.6702, 0.8338, 0.9985], ["Ga", 0.496, 0.9933, 0.9988], ["Ga", 0.669, 0.3361, 0.9993], ["Ga", 0.8355, 0.6716, 1.0], ["Ga", 0.8263, 0.1626, 0.9978], ["N", 0.1672, 0.6634, 0.0144], ["N", 0.332, 0.9953, 0.014], ["N", 0.1716, 0.1703, 0.0134], ["N", 0.3352, 0.4978, 0.0141], ["N", 0.5034, 0.8329, 0.0147], ["N", 0.5014, 0.3333, 0.0136], ["N", 0.6679, 0.6682, 0.0142], ["N", 0.839, 0.0021, 0.012], ["N", 0.6619, 0.1648, 0.013], ["N", 0.8352, 0.5029, 0.0141], ["N", 0.0034, 0.8337, 0.0138], ["N", 0.9978, 0.3287, 0.0135], ["Ga", 0.1665, 0.6682, 0.0578], ["Ga", 0.3338, 0.9999, 0.0557], ["Ga", 0.1671, 0.1662, 0.0555], ["Ga", 0.3338, 0.4972, 0.0568], ["Ga", 0.5036, 0.8363, 0.0569], ["Ga", 0.5, 0.3329, 0.0556], ["Ga", 0.6667, 0.6674, 0.0558], ["Ga", 0.8347, 0.0004, 0.0547], ["Ga", 0.6661, 0.1665, 0.0551], ["Ga", 0.8311, 0.5003, 0.0567], ["Ga", 0.0002, 0.8339, 0.0556], ["Ga", 0.9993, 0.33, 0.0564], ["N", 0.0, 0.5, 0.0695], ["N", 0.1667, 0.8333, 0.0695], ["N", 0.0, 0.0, 0.0695], ["N", 0.1667, 0.3333, 0.0695], ["N", 0.3333, 0.6667, 0.0695], ["N", 0.3333, 0.1667, 0.0695], ["N", 0.5, 0.5, 0.0695], ["N", 0.6667, 0.8333, 0.0695], ["N", 0.5, 0.0, 0.0695], ["N", 0.6667, 0.3333, 0.0695], ["N", 0.8333, 0.6667, 0.0695], ["N", 0.8333, 0.1667, 0.0695], ["Ga", 0.0, 0.5, 0.1116], ["Ga", 0.1667, 0.8333, 0.1116], ["Ga", 0.0, 0.0, 0.1116], ["Ga", 0.1667, 0.3333, 0.1116], ["Ga", 0.3333, 0.6667, 0.1116], ["Ga", 0.3333, 0.1667, 0.1116], ["Ga", 0.5, 0.5, 0.1116], ["Ga", 0.6667, 0.8333, 0.1116], ["Ga", 0.5, 0.0, 0.1116], ["Ga", 0.6667, 0.3333, 0.1116], ["Ga", 0.8333, 0.6667, 0.1116], ["Ga", 0.8333, 0.1667, 0.1116], ["N", 0.1667, 0.6667, 0.1253], ["N", 0.3333, 1.0, 0.1253], ["N", 0.1667, 0.1667, 0.1253], ["N", 0.3333, 0.5, 0.1253], ["N", 0.5, 0.8333, 0.1253], ["N", 0.5, 0.3333, 0.1253], ["N", 0.6667, 0.6667, 0.1253], ["N", 0.8333, 1.0, 0.1253], ["N", 0.6667, 0.1667, 0.1253], ["N", 0.8333, 0.5, 0.1253], ["N", 0.0, 0.8333, 0.1253], ["N", 1.0, 0.3333, 0.1253], ["Ga", 0.1667, 0.6667, 0.1674], ["Ga", 0.3333, 1.0, 0.1674], ["Ga", 0.1667, 0.1667, 0.1674], ["Ga", 0.3333, 0.5, 0.1674], ["Ga", 0.5, 0.8333, 0.1674], ["Ga", 0.5, 0.3333, 0.1674], ["Ga", 0.6667, 0.6667, 0.1674], ["Ga", 0.8333, 1.0, 0.1674], ["Ga", 0.6667, 0.1667, 0.1674], ["Ga", 0.8333, 0.5, 0.1674], ["Ga", 0.0, 0.8333, 0.1674], ["Ga", 1.0, 0.3333, 0.1674], ["N", 0.0, 0.5, 0.1811], ["N", 0.1667, 0.8333, 0.1811], ["N", 0.0, 0.0, 0.1811], ["N", 0.1667, 0.3333, 0.1811], ["N", 0.3333, 0.6667, 0.1811], ["N", 0.3333, 0.1667, 0.1811], ["N", 0.5, 0.5, 0.1811], ["N", 0.6667, 0.8333, 0.1811], ["N", 0.5, 0.0, 0.1811], ["N", 0.6667, 0.3333, 0.1811], ["N", 0.8333, 0.6667, 0.1811], ["N", 0.8333, 0.1667, 0.1811], ["Ga", 0.0, 0.5, 0.2232], ["Ga", 0.1667, 0.8333, 0.2232], ["Ga", 0.0, 0.0, 0.2232], ["Ga", 0.1667, 0.3333, 0.2232], ["Ga", 0.3333, 0.6667, 0.2232], ["Ga", 0.3333, 0.1667, 0.2232], ["Ga", 0.5, 0.5, 0.2232], ["Ga", 0.6667, 0.8333, 0.2232], ["Ga", 0.5, 0.0, 0.2232], ["Ga", 0.6667, 0.3333, 0.2232], ["Ga", 0.8333, 0.6667, 0.2232], ["Ga", 0.8333, 0.1667, 0.2232], ["N", 0.1667, 0.6667, 0.2369], ["N", 0.3333, 1.0, 0.2369], ["N", 0.1667, 0.1667, 0.2369], ["N", 0.3333, 0.5, 0.2369], ["N", 0.5, 0.8333, 0.2369], ["N", 0.5, 0.3333, 0.2369], ["N", 0.6667, 0.6667, 0.2369], ["N", 0.8333, 1.0, 0.2369], ["N", 0.6667, 0.1667, 0.2369], ["N", 0.8333, 0.5, 0.2369], ["N", 0.0, 0.8333, 0.2369], ["N", 1.0, 0.3333, 0.2369], ["H", 0.3333, 1.0, 0.2589], ["H", 0.1667, 0.1667, 0.2589], ["H", 0.3333, 0.5, 0.2589], ["H", 0.5, 0.8333, 0.2589], ["H", 0.6667, 0.6667, 0.2589], ["H", 0.6667, 0.1667, 0.2589], ["H", 0.8333, 0.5, 0.2589], ["H", 0.0, 0.8333, 0.2589], ["H", 1.0, 0.3333, 0.2589], ["O", 0.4577, 0.4243, 0.8514], ["O", 0.3572, 0.0183, 0.908], ["La", 0.426, 0.9706, 0.7375], ["O", 0.0528, 0.2852, 0.7464], ["O", 0.6, 0.1387, 0.8399], ["O", 0.6066, 0.6873, 0.8155], ["O", 0.0055, 0.2354, 0.8478], ["O", 0.4267, 0.7366, 0.7562], ["O", 0.2542, 0.2228, 0.7875], ["La", 0.5337, 0.8618, 0.6697], ["O", 0.6273, 0.9003, 0.7145], ["O", 0.0455, 0.6887, 0.7096], ["La", 0.8739, 0.5277, 0.8095], ["O", 0.1477, 0.5069, 0.689], ["La", 0.662, 0.6281, 0.8642], ["La", 0.3337, 0.3248, 0.9328], ["Hf", 0.7982, 0.8644, 0.8042], ["O", 0.8229, 0.6781, 0.9611], ["O", 0.8904, 0.5553, 0.7593], ["O", 0.6839, 0.3712, 0.9604], ["O", 0.2537, 0.2911, 0.6892], ["O", 0.858, 0.3077, 0.7978], ["O", 0.8268, 0.5982, 0.9039], ["O", 0.6174, 0.3352, 0.7907], ["O", 0.5446, 0.352, 0.9104], ["La", 0.6582, 0.3861, 0.7408], ["O", 0.2413, 0.0891, 0.6397], ["O", 0.6227, 0.6638, 0.9114], ["La", 0.211, 0.9767, 0.8005], ["O", 0.2662, 0.5017, 0.813], ["O", 0.5195, 0.0341, 0.6411], ["O", 0.6587, 0.141, 0.7523], ["O", 0.8371, 0.8983, 0.8476], ["O", 0.7351, 0.4641, 0.8518], ["Hf", 0.2993, 0.4776, 0.6703], ["O", 0.9288, 0.7807, 0.7984], ["O", 0.1733, 0.3545, 0.9604], ["O", 0.5074, 0.5027, 0.9604], ["La", 0.1396, 0.7168, 0.6683], ["La", 0.9851, 0.2791, 0.9262], ["La", 0.9417, 0.7811, 0.7417], ["La", 0.0416, 0.4906, 0.7338], ["O", 0.1913, 0.302, 0.8959], ["La", 0.444, 0.4405, 0.8007], ["O", 0.2442, 0.8031, 0.8232], ["O", 0.7225, 0.6394, 0.7148], ["Hf", 0.5617, 0.6872, 0.7348], ["O", 0.0494, 0.0045, 0.9594], ["O", 0.6644, 0.3478, 0.6455], ["O", 0.7751, 0.271, 0.8936], ["La", 0.7492, 0.0707, 0.8631], ["O", 0.2584, 0.055, 0.8494], ["O", 0.158, 0.336, 0.6408], ["O", 0.4941, 0.4932, 0.7513], ["O", 0.6072, 0.9687, 0.9031], ["La", 0.0565, 0.1143, 0.6649], ["O", 0.4354, 0.0021, 0.7875], ["La", 0.1989, 0.4817, 0.8639], ["O", 0.3294, 0.6635, 0.6441], ["La", 0.218, 0.1915, 0.7371], ["La", 0.6851, 0.6196, 0.6668], ["O", 0.8107, 0.1834, 0.9595], ["O", 0.3428, 0.1487, 0.9602], ["O", 0.7359, 0.8125, 0.759], ["O", 0.6652, 0.8395, 0.9597], ["La", 0.2203, 0.8244, 0.8706], ["Hf", 0.8805, 0.4754, 0.8831], ["O", 0.9982, 0.0314, 0.7106], ["La", 0.4941, 0.2406, 0.8639], ["O", 0.898, 0.7135, 0.6421], ["Hf", 0.2051, 0.9672, 0.9381], ["La", 0.8589, 0.3316, 0.6651], ["La", 0.4791, 0.7828, 0.9269], ["La", 0.0728, 0.0836, 0.8689], ["O", 0.4735, 0.6257, 0.6932], ["O", 0.1915, 0.9626, 0.7501], ["O", 0.0028, 0.5185, 0.6396], ["La", 0.4359, 0.1555, 0.6697], ["O", 0.4535, 0.1962, 0.7186], ["O", 0.8307, 0.3606, 0.7111], ["O", 0.3568, 0.9192, 0.6879], ["O", 0.6809, 0.9817, 0.8055], ["O", 0.4639, 0.4804, 0.6433], ["Hf", 0.6778, 0.5241, 0.9361], ["La", 0.8223, 0.0575, 0.7425], ["O", 0.8618, 0.1427, 0.6429], ["O", 0.0213, 0.5665, 0.8512], ["La", 0.4291, 0.7783, 0.8049], ["O", 0.0732, 0.915, 0.9045], ["O", 0.3452, 0.71, 0.8796], ["La", 0.8495, 0.872, 0.9298], ["O", 0.05, 0.4851, 0.9029], ["O", 0.948, 0.0412, 0.7841], ["Hf", 0.645, 0.1586, 0.7966], ["O", 0.1689, 0.8053, 0.9606], ["La", 0.5948, 0.1538, 0.9323], ["O", 0.479, 0.9581, 0.9603], ["O", 0.9057, 0.0672, 0.9016], ["O", 0.6815, 0.8105, 0.643], ["La", 0.0568, 0.2761, 0.7988]]}, "structure_after_r2scan": {"lattice_angstrom": [[9.567, 5.524, 0.0], [-9.567, 5.524, 0.0], [0.0, 0.0, 46.546]], "sites_fractional": [["Ga", 0.9967, 0.4999, 0.6016], ["Ga", 0.1703, 0.8364, 0.5948], ["Ga", 0.9998, 0.9998, 0.5942], ["Ga", 0.1639, 0.3398, 0.6022], ["Ga", 0.3352, 0.6676, 0.6048], ["Ga", 0.3179, 0.1578, 0.6035], ["Ga", 0.4907, 0.4935, 0.6047], ["Ga", 0.6676, 0.8254, 0.6046], ["Ga", 0.5092, 0.0084, 0.6035], ["Ga", 0.6631, 0.3359, 0.6054], ["Ga", 0.8416, 0.6689, 0.605], ["Ga", 0.8361, 0.1619, 0.6043], ["N", 0.1686, 0.6679, 0.5887], ["N", 0.3378, 0.0025, 0.5883], ["N", 0.1628, 0.1709, 0.5875], ["N", 0.3323, 0.5031, 0.5886], ["N", 0.5031, 0.8354, 0.5904], ["N", 0.4903, 0.3251, 0.5906], ["N", 0.6667, 0.6586, 0.5903], ["N", 0.8297, 0.9939, 0.5884], ["N", 0.6749, 0.1742, 0.5896], ["N", 0.8296, 0.5006, 0.5889], ["N", 0.0026, 0.8346, 0.587], ["N", 0.9961, 0.3326, 0.5883], ["Ga", 0.1675, 0.6646, 0.5464], ["Ga", 0.3367, 0.0026, 0.5463], ["Ga", 0.1685, 0.1698, 0.5458], ["Ga", 0.334, 0.5009, 0.5473], ["Ga", 0.5003, 0.8335, 0.5482], ["Ga", 0.4998, 0.3331, 0.5483], ["Ga", 0.6663, 0.6649, 0.5483], ["Ga", 0.8299, 0.9994, 0.5463], ["Ga", 0.6687, 0.1692, 0.5479], ["Ga", 0.8316, 0.4994, 0.5476], ["Ga", 0.9981, 0.8312, 0.545], ["Ga", 0.999, 0.3326, 0.5471], ["N", 0.0, 0.5, 0.5332], ["N", 0.1667, 0.8333, 0.5332], ["N", 0.0, 0.0, 0.5332], ["N", 0.1667, 0.3333, 0.5332], ["N", 0.3333, 0.6667, 0.5332], ["N", 0.3333, 0.1667, 0.5332], ["N", 0.5, 0.5, 0.5332], ["N", 0.6667, 0.8333, 0.5332], ["N", 0.5, 0.0, 0.5332], ["N", 0.6667, 0.3333, 0.5332], ["N", 0.8333, 0.6667, 0.5332], ["N", 0.8333, 0.1667, 0.5332], ["Ga", 0.0, 0.5, 0.4912], ["Ga", 0.1667, 0.8333, 0.4912], ["Ga", 0.0, 0.0, 0.4912], ["Ga", 0.1667, 0.3333, 0.4912], ["Ga", 0.3333, 0.6667, 0.4912], ["Ga", 0.3333, 0.1667, 0.4912], ["Ga", 0.5, 0.5, 0.4912], ["Ga", 0.6667, 0.8333, 0.4912], ["Ga", 0.5, 0.0, 0.4912], ["Ga", 0.6667, 0.3333, 0.4912], ["Ga", 0.8333, 0.6667, 0.4912], ["Ga", 0.8333, 0.1667, 0.4912], ["N", 0.1667, 0.6667, 0.4774], ["N", 0.3333, 1.0, 0.4774], ["N", 0.1667, 0.1667, 0.4774], ["N", 0.3333, 0.5, 0.4774], ["N", 0.5, 0.8333, 0.4774], ["N", 0.5, 0.3333, 0.4774], ["N", 0.6667, 0.6667, 0.4774], ["N", 0.8333, 1.0, 0.4774], ["N", 0.6667, 0.1667, 0.4774], ["N", 0.8333, 0.5, 0.4774], ["N", 0.0, 0.8333, 0.4774], ["N", 1.0, 0.3333, 0.4774], ["Ga", 0.1667, 0.6667, 0.4354], ["Ga", 0.3333, 1.0, 0.4354], ["Ga", 0.1667, 0.1667, 0.4354], ["Ga", 0.3333, 0.5, 0.4354], ["Ga", 0.5, 0.8333, 0.4354], ["Ga", 0.5, 0.3333, 0.4354], ["Ga", 0.6667, 0.6667, 0.4354], ["Ga", 0.8333, 1.0, 0.4354], ["Ga", 0.6667, 0.1667, 0.4354], ["Ga", 0.8333, 0.5, 0.4354], ["Ga", 0.0, 0.8333, 0.4354], ["Ga", 1.0, 0.3333, 0.4354], ["N", 0.0, 0.5, 0.4216], ["N", 0.1667, 0.8333, 0.4216], ["N", 0.0, 0.0, 0.4216], ["N", 0.1667, 0.3333, 0.4216], ["N", 0.3333, 0.6667, 0.4216], ["N", 0.3333, 0.1667, 0.4216], ["N", 0.5, 0.5, 0.4216], ["N", 0.6667, 0.8333, 0.4216], ["N", 0.5, 0.0, 0.4216], ["N", 0.6667, 0.3333, 0.4216], ["N", 0.8333, 0.6667, 0.4216], ["N", 0.8333, 0.1667, 0.4216], ["Ga", 0.0, 0.5, 0.3796], ["Ga", 0.1667, 0.8333, 0.3796], ["Ga", 0.0, 0.0, 0.3796], ["Ga", 0.1667, 0.3333, 0.3796], ["Ga", 0.3333, 0.6667, 0.3796], ["Ga", 0.3333, 0.1667, 0.3796], ["Ga", 0.5, 0.5, 0.3796], ["Ga", 0.6667, 0.8333, 0.3796], ["Ga", 0.5, 0.0, 0.3796], ["Ga", 0.6667, 0.3333, 0.3796], ["Ga", 0.8333, 0.6667, 0.3796], ["Ga", 0.8333, 0.1667, 0.3796], ["N", 0.1667, 0.6667, 0.3658], ["N", 0.3333, 1.0, 0.3658], ["N", 0.1667, 0.1667, 0.3658], ["N", 0.3333, 0.5, 0.3658], ["N", 0.5, 0.8333, 0.3658], ["N", 0.5, 0.3333, 0.3658], ["N", 0.6667, 0.6667, 0.3658], ["N", 0.8333, 1.0, 0.3658], ["N", 0.6667, 0.1667, 0.3658], ["N", 0.8333, 0.5, 0.3658], ["N", 0.0, 0.8333, 0.3658], ["N", 1.0, 0.3333, 0.3658], ["H", 0.3333, 1.0, 0.3439], ["H", 0.1667, 0.1667, 0.3439], ["H", 0.3333, 0.5, 0.3439], ["H", 0.5, 0.8333, 0.3439], ["H", 0.6667, 0.6667, 0.3439], ["H", 0.6667, 0.1667, 0.3439], ["H", 0.8333, 0.5, 0.3439], ["H", 0.0, 0.8333, 0.3439], ["H", 1.0, 0.3333, 0.3439], ["Ga", 0.9976, 0.4967, 0.0069], ["Ga", 0.1655, 0.8305, 0.9996], ["Ga", 0.0078, 0.0024, 0.9984], ["Ga", 0.1656, 0.3333, 0.9992], ["Ga", 0.3367, 0.6665, 0.0078], ["Ga", 0.3353, 0.1648, 0.0001], ["Ga", 0.5044, 0.5023, 0.0001], ["Ga", 0.6703, 0.8344, 0.9981], ["Ga", 0.4957, 0.9942, 0.9987], ["Ga", 0.668, 0.3362, 0.9991], ["Ga", 0.8344, 0.6718, 0.9998], ["Ga", 0.8256, 0.1639, 0.9977], ["N", 0.167, 0.6642, 0.0144], ["N", 0.3313, 0.9962, 0.0141], ["N", 0.1704, 0.1701, 0.0136], ["N", 0.3342, 0.4984, 0.0142], ["N", 0.5031, 0.8331, 0.0146], ["N", 0.5006, 0.3335, 0.0138], ["N", 0.6672, 0.6686, 0.0145], ["N", 0.8385, 0.0033, 0.0123], ["N", 0.6611, 0.1655, 0.0133], ["N", 0.8348, 0.5033, 0.0141], ["N", 0.0022, 0.8338, 0.0141], ["N", 0.9973, 0.33, 0.0139], ["Ga", 0.1664, 0.6681, 0.0573], ["Ga", 0.3337, 0.0002, 0.0554], ["Ga", 0.167, 0.1662, 0.0552], ["Ga", 0.3337, 0.4976, 0.0564], ["Ga", 0.5034, 0.8361, 0.0564], ["Ga", 0.4998, 0.3328, 0.0554], ["Ga", 0.6666, 0.6675, 0.0555], ["Ga", 0.8347, 0.0007, 0.0544], ["Ga", 0.6658, 0.1666, 0.0549], ["Ga", 0.8311, 0.5005, 0.0563], ["Ga", 1.0, 0.834, 0.0554], ["Ga", 0.9991, 0.3303, 0.056], ["N", 0.0, 0.5, 0.0695], ["N", 0.1667, 0.8333, 0.0695], ["N", 0.0, 0.0, 0.0695], ["N", 0.1667, 0.3333, 0.0695], ["N", 0.3333, 0.6667, 0.0695], ["N", 0.3333, 0.1667, 0.0695], ["N", 0.5, 0.5, 0.0695], ["N", 0.6667, 0.8333, 0.0695], ["N", 0.5, 0.0, 0.0695], ["N", 0.6667, 0.3333, 0.0695], ["N", 0.8333, 0.6667, 0.0695], ["N", 0.8333, 0.1667, 0.0695], ["Ga", 0.0, 0.5, 0.1116], ["Ga", 0.1667, 0.8333, 0.1116], ["Ga", 0.0, 0.0, 0.1116], ["Ga", 0.1667, 0.3333, 0.1116], ["Ga", 0.3333, 0.6667, 0.1116], ["Ga", 0.3333, 0.1667, 0.1116], ["Ga", 0.5, 0.5, 0.1116], ["Ga", 0.6667, 0.8333, 0.1116], ["Ga", 0.5, 0.0, 0.1116], ["Ga", 0.6667, 0.3333, 0.1116], ["Ga", 0.8333, 0.6667, 0.1116], ["Ga", 0.8333, 0.1667, 0.1116], ["N", 0.1667, 0.6667, 0.1253], ["N", 0.3333, 1.0, 0.1253], ["N", 0.1667, 0.1667, 0.1253], ["N", 0.3333, 0.5, 0.1253], ["N", 0.5, 0.8333, 0.1253], ["N", 0.5, 0.3333, 0.1253], ["N", 0.6667, 0.6667, 0.1253], ["N", 0.8333, 1.0, 0.1253], ["N", 0.6667, 0.1667, 0.1253], ["N", 0.8333, 0.5, 0.1253], ["N", 0.0, 0.8333, 0.1253], ["N", 1.0, 0.3333, 0.1253], ["Ga", 0.1667, 0.6667, 0.1674], ["Ga", 0.3333, 1.0, 0.1674], ["Ga", 0.1667, 0.1667, 0.1674], ["Ga", 0.3333, 0.5, 0.1674], ["Ga", 0.5, 0.8333, 0.1674], ["Ga", 0.5, 0.3333, 0.1674], ["Ga", 0.6667, 0.6667, 0.1674], ["Ga", 0.8333, 1.0, 0.1674], ["Ga", 0.6667, 0.1667, 0.1674], ["Ga", 0.8333, 0.5, 0.1674], ["Ga", 0.0, 0.8333, 0.1674], ["Ga", 1.0, 0.3333, 0.1674], ["N", 0.0, 0.5, 0.1811], ["N", 0.1667, 0.8333, 0.1811], ["N", 0.0, 0.0, 0.1811], ["N", 0.1667, 0.3333, 0.1811], ["N", 0.3333, 0.6667, 0.1811], ["N", 0.3333, 0.1667, 0.1811], ["N", 0.5, 0.5, 0.1811], ["N", 0.6667, 0.8333, 0.1811], ["N", 0.5, 0.0, 0.1811], ["N", 0.6667, 0.3333, 0.1811], ["N", 0.8333, 0.6667, 0.1811], ["N", 0.8333, 0.1667, 0.1811], ["Ga", 0.0, 0.5, 0.2232], ["Ga", 0.1667, 0.8333, 0.2232], ["Ga", 0.0, 0.0, 0.2232], ["Ga", 0.1667, 0.3333, 0.2232], ["Ga", 0.3333, 0.6667, 0.2232], ["Ga", 0.3333, 0.1667, 0.2232], ["Ga", 0.5, 0.5, 0.2232], ["Ga", 0.6667, 0.8333, 0.2232], ["Ga", 0.5, 0.0, 0.2232], ["Ga", 0.6667, 0.3333, 0.2232], ["Ga", 0.8333, 0.6667, 0.2232], ["Ga", 0.8333, 0.1667, 0.2232], ["N", 0.1667, 0.6667, 0.2369], ["N", 0.3333, 1.0, 0.2369], ["N", 0.1667, 0.1667, 0.2369], ["N", 0.3333, 0.5, 0.2369], ["N", 0.5, 0.8333, 0.2369], ["N", 0.5, 0.3333, 0.2369], ["N", 0.6667, 0.6667, 0.2369], ["N", 0.8333, 1.0, 0.2369], ["N", 0.6667, 0.1667, 0.2369], ["N", 0.8333, 0.5, 0.2369], ["N", 0.0, 0.8333, 0.2369], ["N", 1.0, 0.3333, 0.2369], ["H", 0.3333, 1.0, 0.2589], ["H", 0.1667, 0.1667, 0.2589], ["H", 0.3333, 0.5, 0.2589], ["H", 0.5, 0.8333, 0.2589], ["H", 0.6667, 0.6667, 0.2589], ["H", 0.6667, 0.1667, 0.2589], ["H", 0.8333, 0.5, 0.2589], ["H", 0.0, 0.8333, 0.2589], ["H", 1.0, 0.3333, 0.2589], ["O", 0.4504, 0.4308, 0.8522], ["O", 0.3553, 0.0149, 0.9092], ["La", 0.4148, 0.9712, 0.7378], ["O", 0.0446, 0.2883, 0.7469], ["O", 0.5951, 0.1412, 0.8397], ["O", 0.6006, 0.6926, 0.8162], ["O", 0.0025, 0.2413, 0.8483], ["O", 0.4201, 0.7368, 0.7564], ["O", 0.2491, 0.228, 0.7883], ["La", 0.5304, 0.8628, 0.6701], ["O", 0.6233, 0.9008, 0.7146], ["O", 0.0542, 0.6999, 0.7117], ["La", 0.8682, 0.5305, 0.8096], ["O", 0.1458, 0.5102, 0.6895], ["La", 0.6558, 0.6329, 0.864], ["La", 0.3309, 0.3291, 0.9324], ["Hf", 0.793, 0.8671, 0.8043], ["O", 0.8185, 0.6775, 0.9615], ["O", 0.8819, 0.5562, 0.7591], ["O", 0.6794, 0.3724, 0.9607], ["O", 0.2503, 0.294, 0.6894], ["O", 0.8513, 0.3101, 0.7981], ["O", 0.8241, 0.6042, 0.9046], ["O", 0.6119, 0.3391, 0.7915], ["O", 0.5409, 0.3517, 0.911], ["La", 0.6503, 0.39, 0.7412], ["O", 0.2364, 0.0871, 0.6392], ["O", 0.6145, 0.662, 0.9121], ["La", 0.2056, 0.9812, 0.801], ["O", 0.2613, 0.5072, 0.8132], ["O", 0.529, 0.044, 0.6415], ["O", 0.6501, 0.1432, 0.7522], ["O", 0.8339, 0.9031, 0.8478], ["O", 0.7301, 0.4708, 0.8523], ["Hf", 0.2956, 0.4792, 0.6707], ["O", 0.9232, 0.7823, 0.7984], ["O", 0.1674, 0.3536, 0.9608], ["O", 0.5035, 0.5046, 0.9609], ["La", 0.1371, 0.7148, 0.6697], ["La", 0.981, 0.2822, 0.9254], ["La", 0.9379, 0.7857, 0.7426], ["La", 0.0315, 0.4903, 0.7342], ["O", 0.1883, 0.307, 0.8964], ["La", 0.4394, 0.4468, 0.801], ["O", 0.2389, 0.8062, 0.8237], ["O", 0.7169, 0.6399, 0.7151], ["Hf", 0.5556, 0.6896, 0.735], ["O", 0.0446, 0.0004, 0.9598], ["O", 0.6592, 0.3528, 0.6451], ["O", 0.7726, 0.2769, 0.8935], ["La", 0.7501, 0.079, 0.8618], ["O", 0.2569, 0.0603, 0.8501], ["O", 0.1562, 0.3396, 0.6408], ["O", 0.487, 0.4949, 0.7513], ["O", 0.6111, 0.9763, 0.9028], ["La", 0.0534, 0.1168, 0.6659], ["O", 0.4285, 0.0047, 0.7876], ["La", 0.1963, 0.4875, 0.8635], ["O", 0.3267, 0.6661, 0.6441], ["La", 0.2136, 0.1958, 0.7381], ["La", 0.6811, 0.619, 0.6675], ["O", 0.8101, 0.1921, 0.9602], ["O", 0.3376, 0.1497, 0.9604], ["O", 0.7291, 0.8137, 0.7597], ["O", 0.6697, 0.8453, 0.9598], ["La", 0.2182, 0.8307, 0.871], ["Hf", 0.8781, 0.4817, 0.8834], ["O", 0.9933, 0.0349, 0.7109], ["La", 0.4929, 0.2483, 0.8631], ["O", 0.8947, 0.7134, 0.6424], ["Hf", 0.2025, 0.9668, 0.9384], ["La", 0.8487, 0.3297, 0.6649], ["La", 0.4803, 0.7883, 0.9256], ["La", 0.07, 0.0881, 0.8688], ["O", 0.4689, 0.6268, 0.6932], ["O", 0.1878, 0.9697, 0.7508], ["O", 0.9979, 0.5169, 0.6398], ["La", 0.4306, 0.1562, 0.67], ["O", 0.4467, 0.1972, 0.718], ["O", 0.8223, 0.3647, 0.7102], ["O", 0.3532, 0.9217, 0.6871], ["O", 0.6785, 0.9872, 0.8052], ["O", 0.4606, 0.4814, 0.6434], ["Hf", 0.6735, 0.5251, 0.9359], ["La", 0.8147, 0.0604, 0.7437], ["O", 0.8606, 0.1428, 0.6428], ["O", 0.0167, 0.5698, 0.8514], ["La", 0.423, 0.7817, 0.8052], ["O", 0.0731, 0.9182, 0.9048], ["O", 0.3436, 0.7145, 0.8802], ["La", 0.8485, 0.8703, 0.9284], ["O", 0.0452, 0.4921, 0.9038], ["O", 0.9446, 0.0438, 0.7844], ["Hf", 0.6381, 0.1616, 0.7963], ["O", 0.1641, 0.8038, 0.961], ["La", 0.5929, 0.1559, 0.9314], ["O", 0.4765, 0.9585, 0.9607], ["O", 0.9047, 0.0694, 0.902], ["O", 0.6781, 0.8108, 0.6431], ["La", 0.0523, 0.2808, 0.7989]]}, "definitions": "The barrier for holes is the channel's valence edge less the insulator's, and that for electrons is the insulator's conduction edge less the channel's. By our own rule, the glass's valence edge passes over one filled level for every 20 anions, which in oxides usually puts it 0.2 to 0.7 eV under the highest, and with nitrogen can put it further. Its conduction edge passes over up to as many empty levels that are spread over fewer than ten atoms.", "run_times": ["r²SCAN and HSE06 on the channel's crystal (4 atoms): 11 s on 16 vCPUs (Intel Xeon).", "melt, quench and vibrations of the glass with PET-MAD, 6 runs (91 atoms): 1,328 to 1,493 s each on 4 vCPUs (AMD EPYC).", "r²SCAN relaxation of the glass in the DFT code, 6 runs (91 atoms): 168 to 348 s each on 16 vCPUs (AMD EPYC, Intel Xeon).", "levels of the glass in the DFT code, once with HSE06 and twice with dielectric-dependent PBE0, 6 runs (91 atoms): 283 to 843 s each on 16 vCPUs (AMD EPYC, Intel Xeon).", "melt and quench of the insulator on the channel with PET-MAD, 10 runs (268 atoms): 1,113 to 5,757 s each on 16 vCPUs (AMD EPYC).", "r²SCAN relaxation of the stack in the DFT code, 10 runs (358 atoms): 402 to 1,560 s each on 16 vCPUs (Intel Xeon)."]}